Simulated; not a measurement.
{"formula": "Er2ZrS5", "space_group": "Pnma", "property": "elastic stiffness", "method": {"name": "r²SCAN, from the stresses under strains of about 1% with the atoms relaxed, at 0 K", "program": "our DFT code", "known_error": "In our tests of r²SCAN on semiconductors and insulators without moments, the bulk modulus was typically 6% from the measured one (167 crystals), and the shear modulus 4%, mostly too high (57)."}, "notes": ["The constants are the independent ones, in Voigt's notation, with x along a and y in the plane of a and b.", "The first three moduli are a polycrystal's, as Hill's means of Reuss's and Voigt's bounds, and they give the sound speeds and the Debye temperature. The hydrostatic bulk modulus is a single crystal's, in the limit of zero pressure. The minimum conductivity is Cahill's estimate of what vibrations alone would carry in the same solid fully disordered, at high temperature, and isn't the crystal's.", "An elastically stable crystal can still have unstable vibrations.", "With 4f held in the core, any softening from those electrons' order or their response to a strain is left out. In our tests on 19 such crystals of trivalent lanthanides, eight of them elements, the bulk modulus was typically 4% from the measured one.", "The remaining notes are on the crystal's structure and ground state.", "Er is calculated as trivalent, with its 4f electrons held in the core, so their moment and levels are left out. Its PAW file is pslibrary's, regenerated with an added f projector that was set by agreement with VASP.", "The gap in r²SCAN is typically 20 to 30% too narrow, by our tests."], "values": {"bulk_modulus_GPa": 93.3, "shear_modulus_GPa": 49.6, "young_modulus_GPa": 126, "poisson_ratio": 0.27, "elastically_stable": true, "elastic_constants_GPa": {"C11": 136, "C12": 69.9, "C13": 60.2, "C22": 175, "C23": 57.7, "C33": 158, "C44": 51.9, "C55": 55.7, "C66": 48.9}, "density_g_per_cm3": 6.09, "hydrostatic_bulk_modulus_GPa": 92.9, "bulk_modulus_bounds_GPa": [92.9, 93.8], "shear_modulus_bounds_GPa": [49.1, 50.0], "universal_anisotropy_index": 0.1, "bulk_over_shear_modulus": 1.88, "young_moduli_along_x_y_z_GPa": [97.8, 134, 126], "linear_compressibilities_along_x_y_z_per_TPa": [4.3, 2.78, 3.68], "longitudinal_sound_speed_km_per_s": 5.12, "transverse_sound_speed_km_per_s": 2.85, "mean_sound_speed_km_per_s": 3.18, "debye_temperature_K": 349, "minimum_lattice_thermal_conductivity_W_per_m_K": 0.82}, "structure": {"cell": {"a": 11.552, "b": 7.673, "c": 7.215}, "sites": [["Er", "8d", 0.1797, 0.003, 0.0178], ["Zr", "4c", 0.4946, 0.25, 0.0783], ["S", "4c", 0.2088, 0.25, 0.3058], ["S", "4c", 0.3186, 0.25, 0.828], ["S", "4c", 0.4976, 0.25, 0.4508], ["S", "8d", 0.0971, 0.037, 0.6594]], "relaxed_in": "r²SCAN", "starting_structure": "a calculated one from the Materials Project"}, "ground_state": {"method": "r²SCAN", "program": "our DFT code", "energy_above_hull_meV_per_atom": 11, "magnetic_order_without_4f_moments": "none"}, "run_times": {"this_property": ["Our DFT code, r²SCAN relaxation in a fixed cell for the elastic constants, 7 runs (32 atoms, 36 k-points): from 12 s (1 step) to 40 s (5 steps) on 16 vCPUs (AMD EPYC), summing to 3.1 min."]}}